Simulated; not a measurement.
{"property": "adsorption energy", "adsorbate": "iPrOH", "adsorbate_name": "isopropanol", "adsorbate_formula": "C3H8O", "surface": "Ru(0001), with a full layer of H in fcc hollows", "series": ["Adsorption of water and the alcohols, ROH, on Ru(0001), with a full layer of H in fcc hollows, changing the group R", "Adsorption of iPrOH on Ru(0001), changing how the surface is ended"], "definition": "The energy of the slab with one adsorbate, less those of the relaxed clean slab and the free adsorbate, so that a negative one means binding. It has no zero-point, thermal or spin–orbit term.", "method": "Plane-wave PAW DFT, with a dipole correction and Gaussian smearing of 0.2 eV, extrapolated to none. r²SCAN+rVV10 relaxed the slabs at a cutoff of 570 eV with a shifted 2×2 mesh, and their energies are single points with a shifted 3×3 mesh. rev-vdW-DF2 and vdW-DF2 each relaxed the lowest structure and its references again, with no search of its own (so a looser form may be lower in it) and with the slab scaled to its own lattice, at 510 eV (570 for vdW-DF2). The free adsorbate is in a box, at Γ with 0.01 eV of smearing, relaxed from a conformer that the learned potential OrbMol chose. The DFT code's cutoffs are the middle of a smooth edge, and its single points have its search for lower electronic states. The slab's runs have no spin.", "slab": "The slab was cut from the bulk crystal, with 4 atomic layers. The lowest 2 are held at the bulk's places. Its cell has 64 Ru and 16 H, and one adsorbate on one side, which is 0.99 per nm².", "search": "The learned potential PET-MAD with D3 and another learned potential proposed poses from 240 starts and 48 further moves. DFT took a few steps in 10 trials, and went on to relax 4. The search was for the whole molecule, and didn't look for its reactions, whose products may lie much lower. Starts were put in contact, so a barrier may lie between the gas and a structure here.", "known_errors": "This sort of face wasn't checked against measurements. On others r²SCAN+rVV10 mostly bound small adsorbates too strongly, with mean errors of 23% for atoms, radicals and CO on bare metals, 31% for other molecules there and 41% on bare conducting compounds. Against the RPA on its own structures, on Cu, Ru, Mo and TiN, r²SCAN+rVV10 bound molecules more strongly by 0.42 eV on average (44%, in 38 cases), and atoms and radicals by 0.45 eV (12%, in 17). rev-vdW-DF2 did so by 21% and 13%. In 70 random cases, two searches that were at least as thorough as this one differed by over 0.05 eV in five (by up to 1.2 eV, or about 50%), and in a sixth only one of them found a minimum with the molecule whole. So a lower structure is missed in a few per cent or more. In 25 cases, 1.3 to 2 times the area moved the energy by 0.02 eV on average (1%), and 0.19 at most. On ten metallic faces two more held layers moved CO's and O's energies by 0.06 eV on average (2%), and by 0.13 at most.", "adsorption_energy_eV": {"r²SCAN+rVV10": -0.43, "rev-vdW-DF2": -0.36, "vdW-DF2": -0.33}, "agreement": "The 3 functionals agree on the sign. They span 0.10 eV, or 23% of r²SCAN+rVV10's value.", "in_r²SCAN+rVV10": {"geometry": {"about": "A bond here is a distance within 0.4 Å of the sum of two covalent radii, or 0.3 Å with H.", "binding": "No atom of it is within bonding distance of the surface, and it has no ordinary hydrogen bond.", "pair_that_comes_nearest_to_a_bond_ang": {"adsorbate O to surface Ru": 3.12}, "height_of_its_lowest_O_over_the_outermost_Ru_ang": 3.12, "largest_move_in_the_slab_but_for_H_ang": {"Ru": 0.01}, "shortest_distance_to_its_periodic_images_ang": 7.17}, "parts_of_the_energy_eV": {"straining_the_slab": 0.02, "straining_the_adsorbate": 0.0, "joining_the_two_in_those_shapes": -0.45}, "rVV10's_term_within_the_whole_eV": -0.3, "bader_charges_e": {"net_on_the_adsorbate's_atoms": 0.01}, "dipole_of_the_free_adsorbate_debye": 1.6, "work_function_clean_and_covered_eV": [5.08, 4.71], "d_band_centre_of_the_clean_site_from_the_fermi_level_eV": {"Ru": -1.82}, "structure": {"about": "In Å, from the slab's nearest atom, with z along the outward normal.", "cell_ang": [[10.788, 0.0, 0.0], [-5.394, 9.343, 0.0], [0.0, 0.0, 28.0]], "adsorbate": ["C -0.18 -0.29 3.82", "C 0.81 -0.47 2.68", "C 2.10 -1.14 3.11", "O 1.18 0.79 2.12", "H 0.26 0.32 4.61", "H -1.09 0.20 3.46", "H -0.46 -1.25 4.24", "H 0.34 -1.09 1.90", "H 2.78 -1.23 2.27", "H 2.59 -0.56 3.89", "H 1.90 -2.14 3.50", "H 0.37 1.29 1.94"], "nearest_atoms_of_the_slab": ["H 0.00 0.00 0.00", "H 1.40 2.41 0.03", "H 1.40 -2.31 0.04", "H 2.78 0.00 0.03", "H -1.29 2.35 0.04", "H -1.30 -2.32 0.04", "H 4.10 -2.32 0.04", "Ru 0.05 -1.54 -1.00", "Ru 1.40 0.80 -0.99", "Ru 2.75 -1.54 -1.00", "Ru -1.31 0.80 -1.00", "Ru 0.05 3.13 -1.00", "H -2.64 0.02 0.04", "H 5.45 0.02 0.04", "H 4.09 2.35 0.04"]}}, "as_the_other_functionals_relaxed_it": {"rev-vdW-DF2": {"lattice_longer_by_percent": 0.5, "distance_from_its_O_to_Ru_ang": 3.25}, "vdW-DF2": {"lattice_longer_by_percent": 3.6, "distance_from_its_O_to_Ru_ang": 3.44}}, "orbital_levels_from_the_vacuum_eV": {"about": "An empty level within 1.2 eV of the vacuum is left out.", "r²SCAN+rVV10": {"free_adsorbate": {"highest_filled": -6.49}}}, "runs_below": "They are those on the slab with its adsorbate, and any that ran out of memory. The references' had like inputs, and are left out with their warnings. The first steps were stopped after six on purpose, which the DFT code can call a failure.", "run_times": ["relaxations with a learned potential, and not DFT (92 atoms): 25 s on one shared H100.", "search for poses with the learned potential PET-MAD-S 1.6.0 and D3 (92 atoms): 1,049 s on 16 vCPUs (AMD EPYC).", "r²SCAN+rVV10 first steps from several poses in the DFT code, 3 runs (92 atoms): 1,675 to 2,890 s each on 8 vCPUs (Intel Xeon).", "r²SCAN+rVV10 relaxation, 4 runs (92 atoms): 124 to 1,964 s each on 8 vCPUs (AMD EPYC, Intel Xeon).", "r²SCAN+rVV10 single point, 2 runs (92 atoms): 1,033 to 1,182 s each on 8 vCPUs (Intel Xeon).", "rev-vdW-DF2 relaxation (92 atoms): 956 s on 8 vCPUs (Intel Xeon).", "rev-vdW-DF2 single point (92 atoms): 165 s on 8 vCPUs (Intel Xeon).", "vdW-DF2 relaxation (92 atoms): 2,295 s on 8 vCPUs (Intel Xeon).", "vdW-DF2 single point (92 atoms): 249 s on 8 vCPUs (Intel Xeon)."]}